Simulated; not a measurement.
{"formula": "B4C", "space_group": "R-3m", "property": "phonon spectrum", "method": {"name": "harmonic phonons by finite displacements in r²SCAN", "program": "The DFT code for the forces and phonopy 4.13 for the interpolation, with our own scripts for the force constants and sums", "known_error": "In our tests of r²SCAN on insulators without moments, the highest optical frequency at Γ, without any longitudinal shift, was typically 1.3% from the measured one (91 crystals) and the entropy at 298 K 1.2% (62), with nine in ten within about 6 and 4%, but one soft polar mode was 30% too low."}, "notes": ["The force constants are from frozen waves at 6 distinct wavevectors, on a superlattice that is at least 11 Å across.", "The LO–TO splitting is from Born charges and ε∞ found by perturbation theory with r²SCAN.", "The optical frequencies at Γ are without the shift of the longitudinal modes.", "The sums over the modes are given whether or not the crystal survives to each temperature, and leave out anharmonicity and thermal expansion.", "An instability between the calculated wavevectors could be missed, as could a weak one to a uniform strain.", "The Debye temperature is that of a Debye spectrum with the same mean frequency, and can lie far from the usual one, which rests on the sound waves.", "The dispersion's lines are in the reciprocal axes of the conventional cell, and run from Γ up to the wave that doubles the primitive cell. A point with * is interpolated, which is least sure for the lowest branches, and can make a real mode imaginary. At ζ = 0 the longitudinal modes have their shift for that direction.", "Wavevectors q are in the reciprocal axes of the conventional cell.", "The remaining notes are on the crystal's structure and ground state.", "A real form can lie above another if it is made at high pressure or temperature. DFT can also misrank two forms, as r²SCAN puts rutile above anatase, and hcp Co above bcc.", "The gap in r²SCAN is typically 20 to 30% too narrow, by our tests."], "values": {"has_imaginary_modes": false, "highest_frequency_cm-1": 1783, "optical_frequencies_at_gamma_cm-1": [439, 490, 494, 494, 509, 509, 533, 533, 535, 535, 583, 626, 626, 695, 715, 724, 724, 752, 752, 760, 792, 792, 796, 796, 817, 817, 818, 818, 824, 853, 865, 902, 981, 981, 989, 993, 993, 1081, 1081, 1088, 1165, 1726], "highest_longitudinal_frequency_at_gamma_cm-1": 1783, "frequencies_at_zone_boundary_cm-1": {"q = (1/2, 0, 1/2)": [258, 266, 291, 375, 428, 444, 456, 514, 556, 558, 564, 575, 590, 602, 619, 637, 648, 656, 668, 709, 730, 740, 750, 772, 781, 782, 805, 808, 816, 819, 835, 862, 890, 893, 920, 958, 961, 1002, 1012, 1018, 1074, 1082, 1089, 1158, 1736], "q = (0, 0, 3/2)": [286, 286, 288, 288, 377, 379, 420, 420, 527, 578, 578, 624, 624, 645, 664, 664, 669, 669, 702, 713, 713, 743, 753, 755, 755, 756, 808, 808, 811, 836, 836, 864, 880, 880, 936, 964, 964, 969, 1008, 1008, 1083, 1094, 1094, 1173, 1771], "q = (0, 1/2, 1)": [303, 305, 337, 384, 410, 417, 454, 514, 522, 535, 557, 580, 611, 616, 628, 636, 657, 680, 698, 702, 720, 733, 746, 750, 760, 777, 782, 811, 827, 833, 845, 859, 886, 891, 905, 964, 979, 1003, 1005, 1005, 1074, 1089, 1091, 1159, 1731]}, "dispersion_cm-1": {"(ζ, 0, 0)": {"ζ = 0": [0, 0, 0, 439, 490, 494, 494, 509, 509, 533, 533, 535, 535, 583, 626, 626, 695, 715, 724, 728, 752, 752, 760, 792, 793, 796, 796, 817, 818, 818, 824, 825, 853, 865, 902, 981, 981, 989, 993, 1013, 1081, 1081, 1088, 1165, 1726], "ζ = 3/4*": [251, 265, 351, 362, 381, 398, 448, 453, 488, 579, 590, 596, 615, 623, 638, 661, 662, 674, 684, 722, 730, 735, 742, 743, 769, 782, 782, 814, 828, 836, 843, 852, 879, 891, 922, 957, 967, 986, 1008, 1012, 1084, 1085, 1091, 1165, 1755], "ζ = 3/2": [303, 305, 337, 384, 410, 417, 454, 514, 522, 535, 557, 580, 611, 616, 628, 636, 657, 680, 698, 702, 720, 733, 746, 750, 760, 777, 782, 811, 827, 833, 845, 859, 886, 891, 905, 964, 979, 1003, 1005, 1005, 1074, 1089, 1091, 1159, 1731]}, "(ζ, ζ, 0)": {"ζ = 0": [0, 0, 0, 439, 490, 494, 494, 509, 509, 533, 533, 535, 535, 583, 626, 626, 695, 715, 724, 728, 752, 752, 760, 792, 793, 796, 796, 817, 818, 818, 824, 825, 853, 865, 902, 981, 981, 989, 993, 1013, 1081, 1081, 1088, 1165, 1726], "ζ = 1/3*": [280, 304, 353, 365, 415, 438, 471, 476, 505, 539, 591, 592, 605, 629, 634, 645, 647, 659, 672, 684, 722, 731, 749, 758, 775, 786, 795, 798, 824, 825, 842, 853, 890, 897, 915, 960, 971, 1004, 1008, 1013, 1076, 1086, 1088, 1158, 1729], "ζ = 1/2": [303, 305, 337, 384, 410, 417, 454, 514, 522, 535, 557, 580, 611, 616, 628, 636, 657, 680, 698, 702, 720, 733, 746, 750, 760, 777, 782, 811, 827, 833, 845, 859, 886, 891, 905, 964, 979, 1003, 1005, 1005, 1074, 1089, 1091, 1159, 1731]}, "(0, 0, ζ)": {"ζ = 0": [0, 0, 0, 444, 490, 494, 494, 509, 509, 533, 533, 535, 535, 583, 626, 626, 695, 716, 724, 724, 752, 752, 760, 792, 792, 796, 796, 817, 817, 818, 818, 824, 865, 882, 904, 981, 981, 989, 993, 993, 1081, 1081, 1088, 1165, 1783], "ζ = 3/4": [159, 159, 283, 409, 409, 429, 446, 452, 452, 572, 572, 600, 600, 642, 650, 650, 658, 658, 693, 723, 746, 746, 767, 772, 772, 798, 802, 802, 825, 825, 856, 863, 863, 865, 906, 966, 966, 981, 1003, 1003, 1088, 1088, 1088, 1167, 1778], "ζ = 3/2": [286, 286, 288, 288, 377, 379, 420, 420, 527, 578, 578, 624, 624, 645, 664, 664, 669, 669, 702, 713, 713, 743, 753, 755, 755, 756, 808, 808, 811, 836, 836, 864, 880, 880, 936, 964, 964, 969, 1008, 1008, 1083, 1094, 1094, 1173, 1771]}}, "density_of_states": {"bin_width_cm-1": 100, "percent_of_modes": [0, 1, 3, 5, 8, 9, 16, 18, 16, 8, 12, 2, 0, 0, 0, 0, 0, 2]}, "mean_frequency_cm-1": 749, "mean_frequency_by_element_cm-1": {"B": 739, "C": 786}, "debye_temperature_of_the_mean_frequency_K": 1436, "widest_gap_cm-1": 553, "branch_groups": [{"branches": 35, "range_cm-1": [0, 936], "kinetic_energy_percent": {"B": 81, "C": 19}}, {"branches": 5, "range_cm-1": [957, 1018], "kinetic_energy_percent": {"B": 89, "C": 11}}, {"branches": 3, "range_cm-1": [1074, 1094], "kinetic_energy_percent": {"B": 98}}, {"branches": 1, "range_cm-1": [1158, 1173], "kinetic_energy_percent": {"C": 93}}, {"branches": 1, "range_cm-1": [1726, 1783], "kinetic_energy_percent": {"C": 99}}], "zero_point_energy_meV_per_atom": 139.2, "vibrational_free_energy_meV_per_atom": {"50 K": 139, "100 K": 139, "200 K": 138, "298 K": 135, "600 K": 102, "1000 K": 14}, "vibrational_entropy_J_per_K_mol_atoms": {"50 K": 0.0, "100 K": 0.3, "200 K": 2.0, "298 K": 5.1, "600 K": 15.5, "1000 K": 26.2}, "isochoric_heat_capacity_J_per_K_mol_atoms": {"50 K": 0.1, "100 K": 0.9, "200 K": 5.2, "298 K": 10.2, "600 K": 19.0, "1000 K": 22.5}, "isochoric_specific_heat_at_298_K_J_per_g_K": 0.926, "mean_on_site_force_constant_N_per_m": {"B": 379, "C": 561}, "rms_displacement_along_one_axis_at_298_K_Å": {"B": 0.056, "C": 0.056}, "rms_displacement_along_one_axis_at_0_K_Å": {"B": 0.049, "C": 0.048}, "rms_displacement_by_axis_at_298_K_Å": {"B": {"c": 0.056, "perpendicular to c": 0.056}, "C": {"c": 0.054, "perpendicular to c": 0.058}}}, "measured": ["Measured: Debye temperature 1300 K (rhombohedral).", "Measured: Debye temperature 1370 K (calorimetric).", "Measured: Debye temperature 1480 K (polycrystal, from elastic constants, ultrasonic pulse-echo overlap).", "Measured: heat capacity 53.37 J/(mol K) (298 K).", "Measured: heat capacity 10.85 J/(K·mol of atoms) (300 K).", "Measured: heat capacity 53.76 J/(mol K) (298 K).", "Measured on B4C (alloy, R-3m): highest zone-centre phonon 1590 cm⁻¹ (infrared spectroscopy).", "Measured: standard entropy 27.11 J/(mol K) (298.15 K).", "Measured: standard entropy 27.1 J/(mol K) (hexagonal, 298 K).", "Measured: standard entropy 27.13 J/(mol K) (298 K)."], "structure": {"cell": {"a": 5.632, "c": 12.076}, "sites": [["B", "18h", 0.1079, 0.8921, 0.3861], ["B", "18h", 0.166, 0.834, 0.1404], ["C", "3a", 0, 0, 0], ["C", "6c", 0, 0, 0.1098]], "relaxed_in": "r²SCAN", "starting_structure": "a calculated one from the Alexandria database"}, "ground_state": {"method": "r²SCAN", "program": "dft", "energy_above_hull_meV_per_atom": 78, "magnetic_order": "none"}, "notes_on_the_results": {"notes": ["The zone's boundary is listed only where a wave doubles the cell. The softest mode there has 84% of its kinetic energy on B and 16% on C, and moves the atoms mostly perpendicular to c. B moves furthest.", "The remaining notes are on the crystal's structure and ground state.", "The crystal lies 78 meV per atom above another structure of this formula, one from the Materials Project in space group Cm."]}, "run_times": {"this_property": ["r²SCAN single point (15 atoms, 256 k-points): 9 s on 4 vCPUs (AMD EPYC).", "r²SCAN single point, 66 runs: from 5 s (15 atoms, 256 k-points) to 33 s (60 atoms, 64 k-points) on 16 vCPUs, summing to 14 min.", "r²SCAN DFPT permittivity and Born charges with their ground state (15 atoms, 175 k-points, further k-points of its own for the field's response): 9 s on 16 vCPUs (AMD EPYC).", "phonopy, phonon spectrum and thermal properties from given force constants (15 atoms): 3 s on 4 vCPUs (AMD EPYC).", "phonopy, phonon density of states from given force constants (15 atoms): 2 s on 4 vCPUs (AMD EPYC).", "phonopy, phonon dispersion from given force constants (15 atoms): 2 s on 4 vCPUs (AMD EPYC).", "Together these used 3.7 vCPU-hours."]}}